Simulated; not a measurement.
{"compound": "In(C4H7)3", "formula": "C12H21In", "g_per_mol": 280.1, "ligands_with_charges_guessed_from_their_bond_lengths": {"C4H7": "C=C([CH2-])C"}, "crystal": "The start is a measured structure (at 100 K, Peckermann et al., 2011, doi:10.1039/c1cc00039j; COD 7106284). As it's used here, it's in P2_1/c and is made of endless chains, with 4 C12H21In in a primitive cell.", "method": "Plane-wave PAW DFT in VASP 6.6.1, at 520 eV, without spin–orbit coupling. rev-vdW-DF2 relaxed the crystal, with its cell and in its starting symmetry unless a mode at Γ proved clearly unstable, and the free molecule. r²SCAN-D4, r²SCAN+rVV10 and, in all but the dearest crystals, PBE0-D4 are single points on those structures. The compound is taken to stay this crystal and to evaporate whole: melting, other crystal forms, the loss of a ligand and decomposition weren't calculated, so a value doesn't show that it can be sublimed. Each molecule is in a cube that keeps it over 9 Å from its images, with a dipole correction. The crystal's k-mesh is 2×2×2 for its energies, in a primitive cell of 9.8×11.0×11.8 Å, and repeats over at least 10.5 Å for its relaxation. PBE0's exact exchange is cut off at 7 Å in both phases. No other size of molecule was tried in the vapour. Its vibrations weren't calculated, so it has no vapour pressure, and the crystal's stability is untested.", "known_errors": ["In a check against measurements, rev-vdW-DF2 met our marks for enthalpies and temperatures, but missed our mark for changes between like compounds. They're mostly halides, carbonyls, cyclopentadienyls and β-diketonates, with no amide or alkoxide. Some vibrations, single points and gases' shapes were redone after its first scores.", "On 69 measured crystals the enthalpy's mean error was 13% in rev-vdW-DF2, 13% in r²SCAN-D4, 19% in r²SCAN+rVV10 and 11% in PBE0-D4, with biases of +8%, +3%, +17% and +3%. Part of that is the measurements', as two of one compound differ by 13% on average, in the 39 that have several. In rev-vdW-DF2 the change between 92 like pairs was off by 14 kJ/mol (81% of its mean size), with the right sign in 40 of the 53 changes of 10 kJ/mol or more.", "On 29, the kelvins at which a measured pressure is reached were off by 8%, 12%, 8% and 12%, in that order of methods, and the pressures by a mean 1.0, 1.6, 1.0 and 1.7 powers of ten. For the 16 metal-organics, hypothetical packings included, log10 of the calculated pressure over the measured one averaged +1.2, +1.9, +0.1 and +2.4, and 9 M(acac)3's entropies of sublimation were 12 to 20% too high, which r²SCAN+rVV10's high enthalpies offset.", "Hypothetical packings were off by 24% in 25 enthalpies and 15% in 6 temperatures, in rev-vdW-DF2. The worst temperature, ZrBr4's, was off by -44%.", "A second DFT program, our DFT code, repeated 44 early crystals' static energies on the same structures. It differed by a mean 1.5% in r²SCAN+rVV10, but was always lower in rev-vdW-DF2: by 4 to 7% for compounds with carbon, and by up to 18% for halides.", "In small crystals, 680 eV (six tested) or finer grids (five) moved the static energies by 0.6% at most. Another 3 Å on the least vacuum and the mesh's least repeat (eleven) moved them by up to 0.3%, or 2% in SbI3. A larger cell for the vibrations moved six crystals' entropies by up to 1.6%, and their lowest optical modes by up to 7%, but in 39 whose first cell had forces of over 0.04 eV/Å it moved the entropy by up to 6%, and in 17 of those a low mode by 10 to 58%. ", "For a random 30 early molecules of over 35 atoms, a longer search of the gas's shapes, from another seed, gained at most 0.6 kJ/mol (0.3% of the static energy). "], "spin": {"net_unpaired_electrons": "0", "about": "No other spin of the crystal's own molecule was calculated."}, "sublimation": [{"change": "In(C4H7)3, crystal → In(C4H7)3, gas", "static_energy_kJ_per_mol": {"rev-vdW-DF2": 147.6, "r²SCAN-D4": 146.6, "r²SCAN+rVV10": 158.5, "PBE0-D4": 140.4, "range": "18.1 kJ/mol, 12% of their mean size"}, "enthalpy_at_298_K_kJ_per_mol_guessed_as_2RT_less": {"rev-vdW-DF2": 142.7, "r²SCAN-D4": 141.6, "r²SCAN+rVV10": 153.5, "PBE0-D4": 135.4, "range": "18.1 kJ/mol, 13% of their mean size"}}, {"change": "2 In(C4H7)3, crystal → In2C24H42 (the dimer), gas", "static_energy_kJ_per_mol": {"rev-vdW-DF2": 202.0, "r²SCAN-D4": 187.6, "r²SCAN+rVV10": 207.3, "PBE0-D4": 182.0, "range": "25.3 kJ/mol, 13% of their mean size"}, "enthalpy_at_298_K_kJ_per_mol_guessed_as_2RT_less": {"rev-vdW-DF2": 197.0, "r²SCAN-D4": 182.7, "r²SCAN+rVV10": 202.3, "PBE0-D4": 177.1, "range": "25.2 kJ/mol, 13% of their mean size"}}], "parts_of_the_first_static_energy_kJ_per_mol": {"the_D4_term_of_r²SCAN-D4": 56.7, "the_D4_term_of_PBE0-D4": 96.1}, "in_rev-vdW-DF2": {"crystal": {"density_g_per_cm3": 1.469, "space_group": "P2_1/c", "hall_symbol": "-P 2ybc", "cell_Å_and_degrees": [11.831, 9.756, 11.011, 90.0, 94.907, 90.0], "fractional_sites": "In 0.7395 0.6333 0.2609; C 0.6778 0.6970 0.9009; C 0.8999 0.2821 0.2931; C 0.4163 0.5993 0.3351; C 0.7693 0.6941 0.9894; C 0.8777 0.3887 0.3655; C 0.4774 0.5851 0.2378; C 0.8679 0.6007 0.9709; C 0.8228 0.3667 0.4823; C 0.4406 0.6557 0.1195; C 0.7748 0.7735 0.0995; C 0.9007 0.5332 0.3348; C 0.5829 0.5041 0.2404; H 0.5989 0.7485 0.9206; H 0.6681 0.6131 0.8344; H 0.8769 0.1771 0.3157; H 0.9400 0.2970 0.2081; H 0.4415 0.5481 0.4217; H 0.3401 0.6633 0.3309; H 0.8670 0.5652 0.8760; H 0.9494 0.6515 0.9981; H 0.8639 0.5091 0.0297; H 0.8093 0.2574 0.5012; H 0.7399 0.4192 0.4794; H 0.8749 0.4115 0.5603; H 0.3593 0.7092 0.1239; H 0.4315 0.5808 0.0440; H 0.5048 0.7309 0.0951; H 0.7108 0.8549 0.1020; H 0.8607 0.8082 0.1321; H 0.9606 0.5439 0.2642; H 0.9305 0.5939 0.4157; H 0.5901 0.4458 0.1557; H 0.5926 0.4330 0.3181"}, "gas": {"In(C4H7)3": {"search": "The learned potential OrbMol-v2 relaxed 56 shaken starts, with its groups turned and its ligands swung about the metal. DFT relaxed the shape that it has in the crystal's start, and the potential's lowest. The second ended lower, by 5.6 kJ/mol.", "net_unpaired_electrons": 0, "ligand_atoms_at_bonding_distance": "In has 3 C", "dipole_D": 1.57, "structure_Å": "In -0.511 -0.543 -0.361; C -1.708 3.208 -0.471; C -0.325 0.870 2.286; C 3.008 -0.565 -1.870; C -0.646 2.505 -0.911; C -0.881 -0.371 2.262; C 2.497 -0.911 -0.674; C 0.761 2.963 -0.630; C -0.321 -1.486 3.104; C 3.085 -0.380 0.607; C -0.779 1.237 -1.670; C -1.963 -0.734 1.320; C 1.313 -1.798 -0.527; H -1.582 4.127 0.104; H -2.732 2.888 -0.682; H 0.509 1.099 2.952; H -0.747 1.696 1.703; H 2.593 -0.954 -2.803; H 3.859 0.114 -1.950; H 0.777 3.895 -0.047; H 1.328 2.195 -0.074; H 1.310 3.130 -1.573; H -1.071 -1.809 3.844; H 0.591 -1.184 3.636; H -0.092 -2.372 2.486; H 3.921 0.308 0.419; H 3.451 -1.208 1.238; H 2.321 0.152 1.204; H -0.005 1.132 -2.446; H -1.775 1.119 -2.120; H -2.715 0.048 1.159; H -2.419 -1.714 1.489; H 1.361 -2.431 0.372; H 1.152 -2.435 -1.409"}, "In2C24H42 (the dimer)": {"search": "The learned potential OrbMol-v2 relaxed 112 shaken starts, with its groups turned and its ligands swung about the metal. DFT relaxed the shape that it has in the crystal's start, and the potential's lowest. The second ended lower, by 39.0 kJ/mol.", "net_unpaired_electrons": 0, "ligand_atoms_at_bonding_distance": "In has 4 C (×2)", "dipole_D": 1.07, "structure_Å": "In 0.195 -1.103 -2.048; In -0.217 1.039 2.243; C 2.719 0.920 -4.390; C -1.939 -4.128 -0.981; C -4.109 1.038 2.401; C 3.661 1.146 1.374; C -0.024 1.366 -2.008; C 2.737 -0.164 -3.589; C -1.707 -3.451 -2.123; C -3.156 1.909 2.789; C 2.815 1.569 2.332; C -0.683 1.861 -0.893; C 0.028 -1.671 1.002; C 3.786 -0.313 -2.517; C -1.255 -4.170 -3.369; C -3.258 3.370 2.434; C 2.774 3.020 2.739; C -2.184 1.990 -0.934; C 0.289 -2.917 1.802; C 1.724 -1.242 -3.671; C -1.841 -1.977 -2.235; C 1.047 -1.269 0.054; C -1.957 1.513 3.566; C 1.848 0.681 3.020; C -0.008 2.302 0.305; C -1.147 -0.964 1.209; H 3.460 1.715 -4.289; H 1.965 1.038 -5.172; H -1.803 -5.210 -0.924; H -2.284 -3.617 -0.078; H -4.968 1.360 1.810; H -4.067 -0.018 2.680; H 3.715 0.093 1.086; H 4.335 1.836 0.863; H -0.587 1.312 -2.948; H 1.056 1.516 -2.113; H 4.325 -1.270 -2.628; H 4.519 0.504 -2.548; H 3.331 -0.325 -1.511; H -1.128 -5.247 -3.196; H -1.988 -4.032 -4.182; H -0.298 -3.764 -3.744; H -2.346 3.726 1.923; H -4.121 3.576 1.786; H -3.357 3.979 3.349; H 2.998 3.128 3.814; H 1.765 3.448 2.589; H 3.492 3.627 2.171; H -2.620 1.452 -1.789; H -2.453 3.056 -1.031; H -2.659 1.631 -0.006; H -0.553 -3.182 2.454; H 0.473 -3.756 1.111; H 1.201 -2.802 2.412; H 1.164 -1.224 -4.618; H 2.169 -2.242 -3.537; H -2.228 -1.662 -3.217; H -2.466 -1.547 -1.440; H 1.330 -0.208 0.123; H 1.947 -1.897 0.069; H -2.109 0.588 4.141; H -1.615 2.307 4.248; H 1.787 0.889 4.100; H 2.072 -0.385 2.869; H -0.487 3.197 0.735; H 1.075 2.442 0.191; H -1.531 -0.308 0.423; H -1.903 -1.362 1.891"}}}, "run_times": ["rev-vdW-DF2 relaxation of a crystal and its cell in VASP (136 atoms): 529 s on 16 vCPUs (AMD EPYC).", "single points on a crystal, up to r²SCAN+rVV10, in VASP (136 atoms): 478 s on 16 vCPUs (AMD EPYC).", "single points on a crystal, up to PBE0, in VASP (136 atoms): 4,322 s on 16 vCPUs (Intel Xeon).", "a search of a molecule's shapes, with the learned potential OrbMol-v2, 4 runs (34 to 68 atoms): 193 to 1,049 s each on 8 vCPUs (AMD EPYC, Intel Xeon).", "rev-vdW-DF2 relaxation of a molecule in VASP, 2 runs (34 atoms): 572 to 898 s each on 16 vCPUs (AMD EPYC, Intel Xeon).", "single points on a molecule, up to r²SCAN+rVV10, in VASP (34 atoms): 298 s on 16 vCPUs (AMD EPYC).", "single points on a molecule, up to PBE0, in VASP (34 atoms): 123 s on 16 vCPUs (AMD EPYC).", "rev-vdW-DF2 relaxation of a molecule in VASP, 2 runs (68 atoms): 1,094 to 5,971 s each on 32 vCPUs (AMD EPYC, Intel Xeon).", "single points on a molecule, up to r²SCAN+rVV10, in VASP (68 atoms): 352 s on 32 vCPUs (AMD EPYC).", "single points on a molecule, up to PBE0, in VASP (68 atoms): 723 s on 32 vCPUs (Intel Xeon)."]}